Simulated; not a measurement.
{"formula": "RbNaZn2P2", "space_group": "P-3m1", "property": "Bader charges", "method": {"name": "r²SCAN, with Bader's analysis of the density", "program": "our DFT code", "known_error": "In our tests on over 100 crystals, our DFT code's and VASP's mean charges of an element differed by 0.01 e in the median, and by about 0.3 e at most, in perchlorates, where our DFT code's match a calculation with all the electrons."}, "notes": ["A Bader charge is not an oxidation state: in a salt it's usually smaller, and in an alloy it also counts how the atoms share the space.", "Our own script averages the atoms' charges, and gives any maximum of the density on a bond between two like atoms of a non-metal or metalloid to those atoms.", "The remaining notes are on the crystal's structure and ground state.", "The gap in r²SCAN is typically 20 to 30% too narrow, by our tests."], "values": {"mean_charges_e": {"Rb": 0.75, "Na": 0.84, "Zn": 0.44, "P": -1.24}, "mean_basin_volumes_Å3": {"Rb": 27.8, "Na": 9.5, "Zn": 18.0, "P": 32.0}}, "structure": {"cell": {"a": 4.046, "c": 9.678}, "sites": [["Rb", "1a", 0, 0, 0], ["Na", "1b", 0, 0, 0.5], ["Zn", "2d", "1/3", "2/3", 0.2854], ["P", "2d", "1/3", "2/3", 0.7206]], "relaxed_in": "r²SCAN", "starting_structure": "a calculated one from the Open Quantum Materials Database"}, "ground_state": {"method": "r²SCAN", "program": "our DFT code", "energy_above_hull_meV_per_atom": 0, "magnetic_order": "none"}, "run_times": {"this_property": ["Our DFT code, r²SCAN single point with Bader charges (6 atoms, 324 k-points): 17 s on 4 vCPUs (Intel Xeon)."]}}